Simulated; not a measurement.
{"formula": "Y11Pd4Al9", "space_group": "Cmmm", "property": "electric field gradients and quadrupole couplings", "method": {"name": "r²SCAN", "program": "our DFT code", "known_error": "In our tests on 74 crystals, 83 quadrupole couplings of various elements lay typically 10% from the measured ones, and within 25% four times in five, though small ones can be far off."}, "notes": ["The gradients are for atoms at rest. Vzz is the tensor's principal value of largest size. A coupling is the size of eQVzz/h, for the isotope's tabulated quadrupole moment Q (Stone, IAEA, INDC(NDS)-0833, 2021). A site's number counts its element's sites in the structure's order.", "The gradient at Pd is what is left of large parts that cancel. In our repeats of gradients over 0.3 × 10²¹ V/m² that passed our other checks, our DFT code's and VASP's sizes differed by over a quarter at 3 of 36 sites of Pd and 12 of 55 of Pt."], "caution": "Some of these results are doubtful; see the notes after them.", "values": {"sites": {"Y1": {"Vzz_1e21_V_per_m2": 4.75, "asymmetry": 0.81}, "Y2": {"Vzz_1e21_V_per_m2": 5.08, "asymmetry": 0.14}, "Y3": {"Vzz_1e21_V_per_m2": 2.41, "asymmetry": 0.09}, "Y4": {"Vzz_1e21_V_per_m2": 5.39, "asymmetry": 0.03}, "Y5": {"Vzz_1e21_V_per_m2": 4.31, "asymmetry": 0.23}, "Pd": {"Vzz_1e21_V_per_m2": 15.3, "asymmetry": 0.56, "isotope": "105Pd", "quadrupole_coupling_size_MHz": 244, "highest_NQR_line_MHz": 69.5}, "Al1": {"Vzz_1e21_V_per_m2": 1.47, "asymmetry": 0.09, "Vzz_axis": "along c", "isotope": "27Al", "quadrupole_coupling_size_MHz": 5.2, "highest_NQR_line_MHz": 1.56}, "Al2": {"Vzz_1e21_V_per_m2": 1.69, "asymmetry": 0.38, "Vzz_axis": "along c", "isotope": "27Al", "quadrupole_coupling_size_MHz": 5.99, "highest_NQR_line_MHz": 1.75}, "Al3": {"Vzz_1e21_V_per_m2": -1.43, "asymmetry": 0.92, "Vzz_axis": "towards a neighbouring Pd", "isotope": "27Al", "quadrupole_coupling_size_MHz": 5.06, "highest_NQR_line_MHz": 1.36}}}, "structure": {"cell": {"a": 14.148, "b": 21.29, "c": 3.601}, "sites": [["Y", "2a", 0, 0, 0], ["Y", "4g", 0.3054, 0, 0], ["Y", "4i", 0, 0.1624, 0], ["Y", "4i", 0, 0.3708, 0], ["Y", "8p", 0.2371, 0.1733, 0], ["Pd", "8q", 0.1554, 0.3976, 0.5], ["Al", "2c", 0.5, 0, 0.5], ["Al", "8q", 0.1007, 0.2659, 0.5], ["Al", "8q", 0.1472, 0.0687, 0.5]], "relaxed_in": "r²SCAN", "starting_structure": "a calculated one from the Alexandria database"}, "ground_state": {"method": "r²SCAN", "program": "our DFT code", "energy_above_hull_meV_per_atom": 13, "magnetic_order": "none"}, "notes_on_the_results": {"notes": ["By Löwdin's projections, Al1's p orbital along the axis of Vzz holds 0.72 electrons, and the two across it 0.89 each on average; Al2's p orbital along the axis of Vzz holds 0.73 electrons, and the two across it 0.85 each on average; Al3's p orbital along the axis of Vzz holds 0.87 electrons, and the two across it 0.77 each on average. These counts move charge from anions to cations, so they compare only between sites with like neighbours, and to about 0.03 electron. In our tests an imbalance of under 0.2 electron followed the gradient poorly.", "At Y1, Y2, Y3, Y4, Y5 and Pd, a coarser mesh of k-points may change the gradient by up to a quarter, or by 0.04 × 10²¹ V/m² where it is small.", "Where the asymmetry is near 1, Vzz's sign and axis say little."]}, "run_times": {"this_property": ["Our DFT code, r²SCAN single point with electric field gradients, 2 runs (24 atoms): 18 s (168 k-points) and 34 s (360 k-points) on 16 vCPUs (AMD EPYC).", "Our DFT code, r²SCAN single point (24 atoms, 168 k-points): 24 s on 16 vCPUs (AMD EPYC).", "Together these used 20 vCPU-minutes."]}}